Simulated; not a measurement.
{"formula": "K3CmSb2O6", "space_group": "P-3m1", "property": "band gap", "method": {"name": "HSE06, without phonons or spin–orbit coupling, but for the values that name the coupling", "program": "dft", "known_error": "We have no test on such magnets, and in our tests on four magnetic dioxides of actinides HSE06 missed the measured gap by 0.3 eV on average."}, "notes": ["Whether the gap is direct is judged in the zone of the magnetic cell, which is twice as large as the crystal's primitive cell and folds its bands.", "That is with the moments along c, and is only an estimate, since a magnet's band edges may be other states in the two methods.", "The remaining notes are on the crystal's structure and ground state.", "Nearly all the compounds of Cm from which the hull is built are copies of like elements' compounds, so a missing competing phase is likelier than usual.", "r²SCAN can choose the wrong magnetic order, or give one to a crystal that really has none."], "values": {"band_gap_eV": 3.56, "gap_type": "indirect", "least_direct_gap_eV": 3.91, "band_gap_with_spin_orbit_eV": 3.15}, "structure": {"cell": {"a": 6.138, "c": 7.139}, "sites": [["K", "1a", 0, 0, 0], ["K", "2d", "1/3", "2/3", 0.3576], ["Cm", "1b", 0, 0, 0.5], ["Sb", "2d", "1/3", "2/3", 0.8299], ["O", "6i", 0.1751, 0.8249, 0.6961]], "relaxed_in": "r²SCAN", "starting_structure": "a guess, made by putting other elements into another crystal's structure, with its cell estimated from like compounds, by learned potentials and a fit to DFT's volumes"}, "ground_state": {"method": "r²SCAN", "program": "dft", "energy_above_hull_meV_per_atom": 0, "band_gap_eV": 2.61, "band_gap_with_spin_orbit_eV": 2.2, "magnetic_order": "antiferromagnetic"}, "notes_on_the_results": {"notes": ["The gap with spin–orbit coupling is HSE06's, less the 0.41 eV that the coupling takes from the gap in r²SCAN on this structure."]}, "run_times": {"this_property": ["HSE06 single point with band energies (24 atoms, 18 k-points, bands at 6 k-points, spin-polarised): 9.5 min on 16 vCPUs (Intel Xeon)."]}}